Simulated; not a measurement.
{"material": "ScAg₄ on ZnO(0001)", "family": "contacts to zinc oxide and gallium oxide", "design": {"semiconductor": "ZnO", "face": "(0001)", "contact": "ScAg4"}, "name": "ScAg₄ on ZnO(0001)", "semiconductor": "ZnO", "semiconductor_face": "(0001)", "contact": "ScAg4", "contact_structure": "relaxed from COD 2105374", "contact_space_group": "I4/m", "spin": "none, so any magnetic order is left out", "terminating_element": null, "segregated_element": null, "method": "Periodic cells of alternating semiconductor and contact, each with two interfaces and its own orientation of the contact, which takes the strain. The learned potential PET-MAD chose each cell's endings and arrangement. Our DFT code then relaxed all but the semiconductor's middle in r²SCAN (PAW, 480 eV). A barrier joins r²SCAN's Fermi level to the bulk's HSE06 band edges through the electrostatic potential in that middle, with spin–orbit coupling in the valence edge. It is the named face's, and the interface energy is the mean of that face's and the opposite one's. The interface energy is against the bulk semiconductor and the strained contact, whose strain energy is the learned potential's, at the chemical potentials given, which are in the middle of any range that is left free, and against the pure element for any added atoms. That with no reservoir has each cell at the potentials that favour it least, of those that the two crystals allow. A relaxation has settled once its forces are under 0.12 eV/Å and the next step promises under 0.03 eV, or once they are under 0.35 eV/Å and two steps have gained under 0.03 eV.", "check_against_measurements": {"summary": "This method failed its comparison with measurements on such contacts. Against published electron barriers of 28 contacts on ZnO and β-Ga₂O₃, it was 0.57 eV off (root mean square), and 0.28 eV too low on average. The difference between two contacts was 0.75 eV off, which is worse than the 0.25 eV of predicting none, as it makes barriers vary with the metal far more than measured ones do. Compounds and interface energies are unchecked. That comparison came before the search was made to favour stoichiometric faces, and a rerun of most of its cases was still worse than predicting none. The calculated gaps of ZnO and β-Ga₂O₃ are only 2.50 and 4.19 eV, against a measured 3.35 (as quoted in Allen's thesis, University of Canterbury, 2008) and 4.88 (as quoted by Mock et al., Physical Review B 96, 245205, 2017), so hole barriers are probably too low. So these values are this method's, and aren't known to be a real contact's.", "properties": {}}, "notes": ["on this polar face the barrier is rough, as the potential's slope in the semiconductor's middle is followed in a straight line to the face", "every interface is clean and at 0 K; the search lets the outer 3 to 4 Å of each crystal mix, which for a reactive metal can take up most or all of the contact, as that may be only 11 Å thick", "the search is short and can miss the lowest arrangement, and the barriers have no image lowering or band bending", "the k-mesh is shifted to leave out the zone's centre, so states at a band's very edge aren't sampled; a negative barrier means that the Fermi level lies in the band, and its size is rough", "VASP supplied the band edges' small steps from the k-mesh to the true extrema, and the spin–orbit shift", "in choosing the cells, any more or less O than a stoichiometric face has was priced at whichever end of the semiconductor's range of chemical potentials favours it least", "the search could add or remove outer atoms, so the element that meets the contact needn't be the one that usually ends this face"], "caution": "Some of these results are doubtful; see the notes after them.", "electron_barrier_eV": -0.7, "hole_barrier_eV": 3.2, "hse06_band_gap_eV": 2.5, "interface_energy_J_per_m2": -1.95, "interface_energy_with_no_reservoir_J_per_m2": -0.72, "values_are": "means over the cells", "cells_without_a_result": 0, "barrier_standard_error_eV": 0.27, "barrier_standard_error_is": "from the 0.27 eV by which such a contact's cells usually scatter", "chemical_potentials_against_the_elements_eV": {"Zn": -1.64, "O": -1.64, "Sc": -0.49, "Ag": -0.12}, "cells": [{"contact_face": "(101)", "contact_strains_percent": [-1.9, -3.6], "area_angstrom2": 72.7, "formula": "Ag48O69Sc18Zn64", "electron_barrier_eV": -0.7, "hole_barrier_eV": 3.2, "interface_energy_J_per_m2": -1.95, "rough_electron_barrier_at_the_opposite_face_eV": 0.1, "depth_of_the_deepest_atom_whose_bonding_differs_from_the_bulks_angstrom": 5.5, "k_mesh": [4, 2, 1], "largest_force_eV_per_angstrom": 0.07, "relaxation_settled": true, "thickest_mixed_layer_angstrom": 3.3, "contact_atoms": 66, "contact_atoms_over_3.6_angstrom_from_the_semiconductors": 40, "structure_from_the_learned_potential": {"lattice_angstrom": [[-6.478, 0.0, 0.0], [3.239, -11.219, 0.0], [1.146, 0.5, 38.896]], "species": ["Ag", "Ag", "Ag", "Ag", "Ag", "Ag", "Ag", "Ag", "Ag", "Ag", "Ag", "Ag", "Zn", "Sc", "O", "Zn", "Sc", "Zn", "Sc", "O", "O", "O", "O", "O", "O", "O", "Zn", "Sc", "Zn", "Zn", "Zn", "Zn", "O", "O", "O", "O", "O", "O", "O", "O", "Zn", "Zn", "Zn", "Zn", "Zn", "Zn", "Zn", "Zn", "O", "O", "O", "O", "O", "O", "O", "O", "Zn", "Zn", "Zn", "Zn", "Zn", "Zn", "Zn", "Zn", "O", "O", "O", "O", "O", "O", "O", "O", "Zn", "Zn", "Zn", "Zn", "Zn", "Zn", "Zn", "Zn", "O", "O", "O", "O", "O", "O", "O", "O", "Zn", "Zn", "Zn", "Zn", "Zn", "Zn", "Zn", "Zn", "O", "O", "O", "O", "O", "O", "O", "O", "Zn", "Zn", "Zn", "Zn", "Zn", "Zn", "Zn", "Zn", "O", "O", "O", "O", "O", "O", "O", "O", "Zn", "Zn", "Zn", "Zn", "Zn", "Zn", "Zn", "Zn", "Zn", "Zn", "Zn", "Zn", "Zn", "O", "O", "Zn", "O", "O", "O", "Zn", "Zn", "O", "O", "O", "Sc", "O", "O", "Sc", "Sc", "Sc", "O", "O", "Sc", "O", "Ag", "Ag", "Ag", "Ag", "Ag", "Ag", "Ag", "Ag", "Ag", "Ag", "Ag", "Ag", "Sc", "Sc", "Sc", "Ag", "Ag", "Ag", "Ag", "Ag", "Ag", "Ag", "Ag", "Ag", "Ag", "Ag", "Ag", "Sc", "Sc", "Sc", "Ag", "Ag", "Ag", "Ag", "Ag", "Ag", "Ag", "Ag", "Ag", "Ag", "Ag", "Ag", "Sc", "Sc", "Sc"], "cartesian_positions_angstrom": [[0.074, -2.917, -16.057], [0.069, -10.404, -15.952], [-3.149, -6.659, -15.742], [-0.594, -0.259, -15.411], [-0.606, -7.698, -15.092], [-3.873, -3.985, -15.088], [2.005, -8.77, -14.567], [-1.309, -4.991, -14.479], [-4.533, -1.275, -14.464], [-1.9, -9.823, -13.948], [-1.951, -2.317, -13.797], [1.184, -6.018, -13.723], [0.558, -3.334, -13.474], [-0.614, -0.07, -12.541], [1.106, -10.157, -12.529], [0.405, -8.316, -12.393], [-2.858, -7.22, -12.265], [-3.627, -0.186, -12.27], [-3.246, -3.793, -10.299], [-1.3, -8.019, -11.431], [2.178, -8.093, -11.132], [-2.98, -5.704, -10.879], [-4.866, -2.774, -10.698], [-1.671, -2.754, -10.701], [0.234, -5.556, -10.596], [-0.162, -0.096, -10.615], [-4.726, -0.806, -10.159], [-0.011, -3.679, -10.17], [-1.251, -6.665, -10.027], [-3.584, -9.482, -10.039], [-4.699, -6.534, -10.029], [-2.072, -0.856, -10.082], [-3.256, -9.343, -8.179], [-4.89, -0.924, -8.191], [-1.559, -6.56, -8.144], [1.691, -6.548, -8.107], [-1.694, -0.932, -8.152], [-0.009, -3.728, -8.139], [0.018, -9.326, -8.156], [-3.241, -3.78, -8.257], [-1.579, -8.479, -7.535], [-0.045, -0.024, -7.535], [-0.056, -11.132, -7.519], [-4.837, -2.768, -7.518], [1.567, -8.444, -7.475], [-1.651, -2.777, -7.5], [-3.163, -5.635, -7.473], [0.061, -5.619, -7.47], [-1.63, -8.415, -5.555], [-3.217, -5.597, -5.535], [-4.853, -2.806, -5.571], [1.625, -8.409, -5.514], [0.016, -5.604, -5.528], [-1.624, -2.805, -5.556], [-0.02, -11.223, -5.542], [-0.014, -0.007, -5.57], [-3.236, -9.359, -4.901], [1.64, -6.546, -4.892], [0.0, -3.73, -4.898], [-0.008, -9.35, -4.903], [-1.603, -6.562, -4.895], [-3.241, -3.732, -4.889], [-4.873, -0.931, -4.902], [-1.638, -0.924, -4.904], [-3.239, -9.35, -2.929], [1.619, -6.545, -2.929], [0.0, -3.74, -2.929], [0.0, -9.35, -2.929], [-1.619, -6.545, -2.929], [-3.239, -3.74, -2.929], [-4.858, -0.935, -2.929], [-1.619, -0.935, -2.929], [-1.619, -8.415, -2.296], [-3.239, -5.61, -2.296], [-4.858, -2.805, -2.296], [1.619, -8.415, -2.296], [0.0, -5.61, -2.296], [-1.619, -2.805, -2.296], [0.0, -11.219, -2.296], [0.0, 0.0, -2.296], [-1.619, -8.415, -0.316], [-3.239, -5.61, -0.316], [-4.858, -2.805, -0.316], [1.619, -8.415, -0.316], [0.0, -5.61, -0.316], [-1.619, -2.805, -0.316], [0.0, -11.219, -0.316], [0.0, 0.0, -0.316], [-3.239, -9.35, 0.316], [1.619, -6.545, 0.316], [0.0, -3.74, 0.316], [0.0, -9.35, 0.316], [-1.619, -6.545, 0.316], [-3.239, -3.74, 0.316], [-4.858, -0.935, 0.316], [-1.619, -0.935, 0.316], [-3.239, -9.35, 2.296], [1.619, -6.545, 2.296], [0.0, -3.74, 2.296], [0.0, -9.35, 2.296], [-1.619, -6.545, 2.296], [-3.239, -3.74, 2.296], [-4.858, -0.935, 2.296], [-1.619, -0.935, 2.296], [-1.619, -8.415, 2.929], [-3.239, -5.61, 2.929], [-4.858, -2.805, 2.929], [1.619, -8.415, 2.929], [0.0, -5.61, 2.929], [-1.619, -2.805, 2.929], [0.0, -11.219, 2.929], [0.0, 0.0, 2.929], [-1.642, -8.391, 4.928], [-3.18, -5.601, 4.969], [-4.913, -2.837, 4.963], [1.652, -8.426, 4.936], [0.014, -5.637, 4.975], [-1.633, -2.823, 4.967], [-0.027, -11.195, 4.907], [-0.019, 0.015, 4.885], [-3.179, -9.392, 5.676], [1.669, -6.555, 5.315], [-0.043, -3.776, 5.602], [-0.02, -9.33, 5.474], [-1.582, -6.586, 5.699], [-3.277, -3.713, 5.544], [-4.885, -0.932, 5.446], [-1.641, -0.916, 5.453], [2.02, -8.699, 7.628], [0.485, -5.759, 8.179], [-2.594, -5.587, 7.828], [-3.348, -10.901, 7.828], [-1.7, -2.678, 8.0], [-4.956, -0.785, 7.429], [0.061, -9.139, 7.479], [-1.224, -7.776, 8.05], [-3.338, -3.738, 7.616], [2.171, -6.788, 8.101], [-0.072, -3.846, 7.72], [-5.003, -2.604, 8.037], [-0.083, -11.053, 7.989], [-1.716, -0.852, 7.444], [-2.266, -8.267, 9.645], [-2.346, -5.307, 9.915], [-3.627, -6.848, 10.17], [-5.248, -2.67, 10.021], [-0.145, -10.923, 9.96], [-3.61, -3.734, 10.42], [-0.253, -3.954, 10.391], [-1.791, -0.602, 10.686], [-1.869, -2.564, 10.035], [1.306, -5.294, 10.177], [-1.869, -10.026, 10.473], [-3.434, -11.039, 9.845], [1.311, -9.012, 12.19], [-5.18, -1.604, 12.241], [-1.937, -5.353, 12.394], [0.662, -6.315, 12.762], [-2.638, -2.644, 12.977], [-2.677, -10.174, 13.092], [-3.289, -7.445, 13.468], [-3.259, 0.079, 13.44], [-0.032, -3.685, 13.538], [-0.729, -8.431, 14.134], [-3.989, -4.734, 14.259], [-0.774, -1.028, 14.269], [-4.603, -2.015, 15.026], [-1.348, -5.793, 15.056], [1.815, -9.53, 15.043], [-2.001, -3.106, 15.786], [1.242, -6.832, 15.695], [-1.991, -10.561, 15.776], [-2.668, -0.429, 16.488], [0.591, -4.163, 16.48], [-2.674, -7.906, 16.433], [-3.315, -5.208, 17.165], [-0.089, -8.921, 17.133], [-0.081, -1.466, 17.17], [-3.982, -2.532, 17.918], [-0.742, -6.267, 17.915], [2.491, -10.002, 17.9], [-4.616, 0.164, 18.619], [-1.375, -3.599, 18.653], [1.868, -7.306, 18.606], [-2.021, -0.896, 19.333], [1.234, -4.629, 19.361], [-2.022, -8.361, 19.314], [0.561, -9.413, 20.045], [0.543, -1.953, 20.078], [-2.674, -5.718, 20.146], [-3.332, -3.01, 20.762], [-0.074, -6.71, 20.778], [3.131, -10.47, 20.734], [-3.959, -0.299, 21.475], [-0.777, -4.085, 21.568], [2.471, -7.807, 21.526], [-1.369, -8.803, 22.162], [-1.437, -1.4, 22.227], [-4.604, -5.139, 22.269]]}, "structure_relaxed_in_r2scan": {"lattice_angstrom": [[-6.478, 0.0, 0.0], [3.239, -11.219, 0.0], [1.162, 0.437, 38.878]], "species": ["Ag", "Ag", "Ag", "Ag", "Ag", "Ag", "Ag", "Ag", "Ag", "Ag", "Ag", "Ag", "Zn", "Sc", "O", "Zn", "Sc", "Zn", "Sc", "O", "O", "O", "O", "O", "O", "O", "Zn", "Sc", "Zn", "Zn", "Zn", "Zn", "O", "O", "O", "O", "O", "O", "O", "O", "Zn", "Zn", "Zn", "Zn", "Zn", "Zn", "Zn", "Zn", "O", "O", "O", "O", "O", "O", "O", "O", "Zn", "Zn", "Zn", "Zn", "Zn", "Zn", "Zn", "Zn", "O", "O", "O", "O", "O", "O", "O", "O", "Zn", "Zn", "Zn", "Zn", "Zn", "Zn", "Zn", "Zn", "O", "O", "O", "O", "O", "O", "O", "O", "Zn", "Zn", "Zn", "Zn", "Zn", "Zn", "Zn", "Zn", "O", "O", "O", "O", "O", "O", "O", "O", "Zn", "Zn", "Zn", "Zn", "Zn", "Zn", "Zn", "Zn", "O", "O", "O", "O", "O", "O", "O", "O", "Zn", "Zn", "Zn", "Zn", "Zn", "Zn", "Zn", "Zn", "Zn", "Zn", "Zn", "Zn", "Zn", "O", "O", "Zn", "O", "O", "O", "Zn", "Zn", "O", "O", "O", "Sc", "O", "O", "Sc", "Sc", "Sc", "O", "O", "Sc", "O", "Ag", "Ag", "Ag", "Ag", "Ag", "Ag", "Ag", "Ag", "Ag", "Ag", "Ag", "Ag", "Sc", "Sc", "Sc", "Ag", "Ag", "Ag", "Ag", "Ag", "Ag", "Ag", "Ag", "Ag", "Ag", "Ag", "Ag", "Sc", "Sc", "Sc", "Ag", "Ag", "Ag", "Ag", "Ag", "Ag", "Ag", "Ag", "Ag", "Ag", "Ag", "Ag", "Sc", "Sc", "Sc"], "cartesian_positions_angstrom": [[0.067, -2.837, -16.081], [0.08, -10.334, -15.983], [-3.158, -6.601, -15.804], [-0.604, -0.188, -15.428], [-0.62, -7.673, -15.071], [-3.865, -3.94, -15.138], [2.046, -8.759, -14.553], [-1.326, -4.999, -14.458], [-4.524, -1.277, -14.463], [-1.863, -9.842, -13.953], [-1.887, -2.287, -13.871], [1.216, -6.027, -13.739], [0.575, -3.382, -13.514], [-0.539, -0.07, -12.525], [1.131, -10.226, -12.471], [0.398, -8.381, -12.442], [-2.814, -7.282, -12.292], [-3.666, -0.168, -12.269], [-3.275, -3.814, -10.308], [-1.267, -8.021, -11.4], [2.189, -8.103, -11.145], [-2.959, -5.722, -10.893], [-4.877, -2.754, -10.61], [-1.727, -2.724, -10.661], [0.265, -5.533, -10.534], [-0.187, -0.113, -10.563], [-4.711, -0.786, -10.13], [-0.045, -3.649, -10.181], [-1.251, -6.632, -10.053], [-3.586, -9.486, -10.051], [-4.673, -6.552, -10.05], [-2.137, -0.833, -10.061], [-3.258, -9.343, -8.176], [-4.903, -0.932, -8.142], [-1.553, -6.564, -8.149], [1.702, -6.558, -8.111], [-1.703, -0.943, -8.117], [-0.026, -3.73, -8.138], [0.021, -9.333, -8.095], [-3.249, -3.799, -8.249], [-1.585, -8.474, -7.546], [-0.06, -0.026, -7.543], [-0.065, -11.15, -7.511], [-4.845, -2.784, -7.526], [1.579, -8.441, -7.474], [-1.667, -2.789, -7.5], [-3.157, -5.644, -7.479], [0.07, -5.622, -7.499], [-1.633, -8.414, -5.547], [-3.212, -5.603, -5.53], [-4.855, -2.815, -5.56], [1.627, -8.41, -5.499], [0.02, -5.608, -5.537], [-1.627, -2.813, -5.542], [-0.022, -11.227, -5.515], [-0.019, -0.006, -5.554], [-3.234, -9.36, -4.906], [1.642, -6.545, -4.899], [-0.001, -3.737, -4.907], [-0.009, -9.349, -4.915], [-1.596, -6.562, -4.903], [-3.243, -3.736, -4.893], [-4.879, -0.935, -4.912], [-1.639, -0.927, -4.911], [-3.239, -9.35, -2.929], [1.619, -6.545, -2.929], [0.0, -3.74, -2.929], [0.0, -9.35, -2.929], [-1.619, -6.545, -2.929], [-3.239, -3.74, -2.929], [-4.858, -0.935, -2.929], [-1.619, -0.935, -2.929], [-1.619, -8.415, -2.296], [-3.239, -5.61, -2.296], [-4.858, -2.805, -2.296], [1.619, -8.415, -2.296], [0.0, -5.61, -2.296], [-1.619, -2.805, -2.296], [0.0, -11.219, -2.296], [0.0, 0.0, -2.296], [-1.619, -8.415, -0.316], [-3.239, -5.61, -0.316], [-4.858, -2.805, -0.316], [1.619, -8.415, -0.316], [0.0, -5.61, -0.316], [-1.619, -2.805, -0.316], [0.0, -11.219, -0.316], [0.0, 0.0, -0.316], [-3.239, -9.35, 0.316], [1.619, -6.545, 0.316], [0.0, -3.74, 0.316], [0.0, -9.35, 0.316], [-1.619, -6.545, 0.316], [-3.239, -3.74, 0.316], [-4.858, -0.935, 0.316], [-1.619, -0.935, 0.316], [-3.239, -9.35, 2.296], [1.619, -6.545, 2.296], [0.0, -3.74, 2.296], [0.0, -9.35, 2.296], [-1.619, -6.545, 2.296], [-3.239, -3.74, 2.296], [-4.858, -0.935, 2.296], [-1.619, -0.935, 2.296], [-1.619, -8.415, 2.929], [-3.239, -5.61, 2.929], [-4.858, -2.805, 2.929], [1.619, -8.415, 2.929], [0.0, -5.61, 2.929], [-1.619, -2.805, 2.929], [0.0, -11.219, 2.929], [0.0, 0.0, 2.929], [-1.684, -8.397, 4.908], [-3.294, -5.59, 4.897], [-4.965, -2.859, 4.966], [1.632, -8.413, 4.918], [-0.092, -5.637, 4.959], [-1.671, -2.842, 4.956], [-0.041, -11.19, 4.885], [-0.03, 0.01, 4.866], [-3.209, -9.394, 5.674], [1.566, -6.53, 5.228], [-0.102, -3.815, 5.728], [-0.052, -9.31, 5.481], [-1.717, -6.592, 5.784], [-3.316, -3.746, 5.585], [-4.894, -0.948, 5.428], [-1.652, -0.929, 5.435], [2.057, -8.73, 7.7], [0.738, -6.311, 8.941], [-2.571, -5.623, 7.846], [-3.311, -10.914, 7.84], [-1.809, -2.599, 8.018], [-4.928, -0.758, 7.395], [0.115, -9.15, 7.434], [-0.996, -7.645, 8.158], [-3.386, -3.727, 7.634], [2.47, -7.053, 8.54], [-0.175, -3.66, 7.772], [-5.02, -2.576, 8.023], [-0.06, -11.027, 7.963], [-1.7, -0.804, 7.398], [-1.922, -8.306, 9.821], [-2.184, -5.198, 9.905], [-3.204, -6.894, 10.379], [-5.2, -2.659, 9.99], [0.005, -10.949, 9.916], [-3.575, -3.696, 10.446], [-0.228, -4.024, 10.04], [-1.667, -0.586, 10.739], [-1.815, -2.509, 10.056], [1.524, -5.245, 10.418], [-1.7, -10.114, 10.506], [-3.326, -11.04, 9.829], [1.345, -9.005, 12.192], [-5.166, -1.635, 12.238], [-1.867, -5.303, 12.424], [0.689, -6.297, 12.781], [-2.621, -2.626, 13.008], [-2.677, -10.173, 13.075], [-3.266, -7.413, 13.507], [-3.26, 0.089, 13.405], [-0.001, -3.665, 13.581], [-0.725, -8.426, 14.111], [-3.968, -4.732, 14.301], [-0.768, -1.021, 14.302], [-4.597, -1.969, 15.048], [-1.334, -5.758, 15.097], [1.806, -9.499, 15.018], [-1.988, -3.068, 15.806], [1.251, -6.801, 15.708], [-1.985, -10.508, 15.769], [-2.672, -0.394, 16.462], [0.606, -4.142, 16.501], [-2.678, -7.882, 16.43], [-3.294, -5.194, 17.175], [-0.067, -8.894, 17.118], [-0.063, -1.443, 17.168], [-3.973, -2.52, 17.925], [-0.729, -6.256, 17.933], [2.49, -9.988, 17.89], [-4.608, 0.178, 18.598], [-1.373, -3.597, 18.648], [1.872, -7.292, 18.616], [-2.023, -0.889, 19.3], [1.237, -4.624, 19.348], [-2.01, -8.341, 19.288], [0.557, -9.413, 20.026], [0.532, -1.949, 20.048], [-2.678, -5.714, 20.15], [-3.325, -3.016, 20.748], [-0.059, -6.708, 20.789], [3.148, -10.465, 20.688], [-3.964, -0.312, 21.444], [-0.763, -4.076, 21.553], [2.484, -7.819, 21.51], [-1.35, -8.818, 22.111], [-1.44, -1.384, 22.163], [-4.615, -5.147, 22.27]]}}], "notes_on_the_results": {"notes": ["in cell 1 one or more of the contact's atoms have at least four O neighbours, as in their oxide, which the mixed layer's thickness can miss; the barrier is that of this reacted interface", "at electron barriers under 0.37 eV the Fermi level is inside r²SCAN's own conduction band, whose electrons may hold the barrier up", "in its cell the two crystals have mixed, so the interface isn't abrupt: the barrier there is that of the mixed layer found, and not of the contact's own crystal and face, and the interface energy includes the heat of that reaction, as far as this thin cell and short search let it go", "the search could add or remove atoms at the chemical potentials given, as if from a reservoir, and the interface energy includes what that gained; had the two crystals been their only source, with pure elements left over, the same cells would give −0.72 J/m², or less if those elements reacted in turn"]}, "run_times": ["structure search with the learned potential PET-MAD (199 atoms): 700 s on 16 vCPUs (AMD EPYC).", "r²SCAN relaxation in our DFT code (199 atoms): 451 s on 16 vCPUs (Intel Xeon).", "r²SCAN single point in our DFT code (199 atoms): 2,066 s on 16 vCPUs (Intel Xeon)."]}